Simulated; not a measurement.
{"material": "amorphous Ti₈₂Ba₁₈ oxide", "nominal_atomic_percent": {"Ba": 6.38, "O": 64.54, "Ti": 29.08}, "how_its_cells_were_made": "The learned potential PET-MAD-S 1.6 cooled 6 melts of about 100 atoms (starting temperature 3000 to 3300 K) at 66 to 73 K/ps, with its pressure corrected to DFT's, to 45% of their starting temperature, and then to 300 K in a few ps. VASP, in r²SCAN+rVV10 without spin, then relaxed each glass's atoms and volume at 0 K. Springs kept the hot anions from pairing. So fast a quench leaves more disorder than a real glass has, and the composition may really crystallise or unmix.", "cells": 6, "density": {"method": "The volume that VASP's r²SCAN+rVV10 gave after the learned potential's quench.", "known_error": "It was 4% from the measured density (root mean square) in 45 oxide glasses and dense films.", "g_per_cm3": 4.25}, "thermal_conductivity": {"method": "Calculated by the harmonic theory of Allen and Feldman, in r²SCAN+rVV10 without spin, by our plane-wave PAW DFT code. That relaxed each cell's atoms again at its volume, to 0.003 eV/Å, and found its force constants by perturbation theory, at 500 eV and Γ. They were interpolated to 4×4×4 wavevectors, with the long-ranged forces of the Born charges. A mode's diffusivity sums its couplings to the others by the heat flux, and we gave that sum's delta function a Gaussian's standard deviation of 1.1 to 1.2 meV, which is four spacings of the lower half of the modes. The modes have Bose–Einstein statistics, and the structure is frozen at every temperature. Anharmonicity, the long free paths of sound waves, any electrons' heat and a film's interfaces are left out.", "known_error": "It usually reads low, and it failed its check on films. For about 55 bulk oxide glasses at room temperature, it gave a median 0.8 of the measured value, and 0.65 to 1.1 for eight in ten. About a quarter of those were measured as diffusivities, which we multiplied by our own heat capacities. For 19 oxide and nitride films the median was 0.8 too, but that range was 0.5 to 1.6, and it predicted the changes between one laboratory's films no better than assuming none. In–Zn and In–Ga–Zn oxides read 0.45 to 0.75, and no oxide of Hf or Zr could be checked. Other temperatures are nearly unchecked, and the cold values can be much lower still, as Si₃N₄'s was at 100 K.", "numerical_tests": "In tests on three to fourteen oxide cells each, other k-points, a higher cutoff or HSE06 moved the value at 300 K by under 2%. Twice the atoms moved Al₂O₃'s by 2%, and SiO₂'s by −1 ± 8%. VASP's force constants, with our own sum, agreed within 3% in two cells.", "cautions": ["Some of these results are doubtful; see the notes after them."], "at_300_k_w_per_m_k": 0.922, "its_standard_error_over_the_cells": 0.02, "by_cell_at_300_k_w_per_m_k": {"1": 0.99, "2": 0.853, "3": 0.973, "4": 0.929, "5": 0.869, "6": 0.914}, "thermal_diffusivity_at_300_k_mm2_per_s": 0.385, "by_temperature_w_per_m_k": {"100 K": 0.431, "150 K": 0.616, "200 K": 0.752, "250 K": 0.85, "300 K": 0.922, "400 K": 1.01, "500 K": 1.06, "600 K": 1.1}, "notes_on_the_results": {"cautions": ["In cell 3, some interpolated modes away from Γ are imaginary, and are left out."]}}, "minimum_thermal_conductivity": {"method": "Cahill and Pohl's formula, for comparison, with the speeds of sound from Voigt's averages of VASP's r²SCAN+rVV10 elastic constants. For those a learned potential proposed how the ions follow a strain.", "known_error": "For about 75 oxides and nitrides, the value at 300 K was a median 1.0 times the measured one, and 0.7 to 1.6 for eight in ten. Such cells' Young's moduli average about a fifth under the measured ones, so the speeds are probably a tenth low.", "longitudinal_and_transverse_speeds_km_per_s": [5.54, 2.99], "at_300_k_w_per_m_k": 1.0, "at_high_temperature_w_per_m_k": 1.2}, "thermodynamics": {"method": "Our harmonic sums over the same r²SCAN+rVV10 modes of our DFT code, at constant volume.", "known_error": "They weren't checked against measurements. They leave out anharmonicity, expansion, the glass transition and the configurational entropy.", "heat_capacity_j_per_g_k": {"100 K": 0.225, "150 K": 0.345, "200 K": 0.439, "250 K": 0.51, "300 K": 0.562, "400 K": 0.63, "500 K": 0.669, "600 K": 0.693}, "vibrational_entropy_at_300_k_j_per_k_and_mole_of_atoms": 19.2, "zero_point_energy_mev_per_atom": 70.8}, "vibrations": {"method": "Our sums over the same harmonic r²SCAN+rVV10 modes and Allen–Feldman diffusivities of our DFT code, with the cells pooled. A participation ratio is 1 where all atoms share a mode's energy equally.", "known_error": "They weren't checked against measurements. In four cells of various glasses, VASP's wavenumbers agreed within about 5 cm⁻¹ (root mean square). So small a cell describes the lowest band poorly, and overstates a localised mode's participation ratio.", "columns": ["per cent of the modes", "their mean diffusivity in mm²/s", "per cent of the conductivity at 300 K", "their mean participation ratio at Γ", "per cent of the infrared intensity at Γ, by the Born charges of every cell"], "by_wavenumber_per_cm": {"0 to 50": [1.9, 0.767, 5.0, 0.09, 0.3], "50 to 100": [6.9, 0.491, 11.6, 0.16, 1.2], "100 to 150": [7.8, 0.469, 12.4, 0.38, 2.0], "150 to 200": [8.5, 0.429, 12.1, 0.46, 3.4], "200 to 250": [8.8, 0.4, 11.2, 0.45, 5.4], "250 to 300": [8.7, 0.379, 10.0, 0.45, 7.4], "300 to 350": [7.9, 0.355, 8.0, 0.44, 9.0], "350 to 400": [7.3, 0.329, 6.4, 0.41, 10.8], "400 to 450": [7.0, 0.321, 5.7, 0.4, 9.5], "450 to 500": [6.3, 0.294, 4.3, 0.37, 10.2], "500 to 550": [5.7, 0.282, 3.4, 0.34, 8.9], "550 to 600": [5.0, 0.28, 2.7, 0.32, 8.7], "600 to 650": [4.4, 0.275, 2.1, 0.29, 7.0], "650 to 700": [3.2, 0.277, 1.4, 0.28, 5.9], "700 to 750": [2.3, 0.319, 1.0, 0.28, 3.3], "750 to 800": [2.7, 0.332, 1.1, 0.27, 2.6], "800 to 850": [3.0, 0.318, 1.0, 0.22, 2.5], "850 to 900": [2.1, 0.282, 0.6, 0.14, 1.5], "900 to 950": [0.7, 0.202, 0.1, 0.08, 0.4], "950 to 1000": [0.1, 0.049, 0.0, 0.03, 0.0]}}, "dielectric_response": {"method": "Perturbation theory in r²SCAN+rVV10 by our DFT code, on a shifted 2×2×2 mesh, with the ions' part from the harmonic modes at Γ. One soft mode can dominate that part in a cell, so these are medians over every cell.", "known_error": "These weren't themselves checked against measurements. In 356 oxide cells both constants were a median 2% above those of a method in VASP, whose static constant erred by about 25% against measured oxides. That one was 1.6 to 1.8 times too high for five of nine films with much La or Zr, and only 0.4 to 0.6 of the four highest measured constants, those of Nb₂O₅, SrTa₂O₆, LaLuO₃ and a bismuth borate.", "electronic_dielectric_constant": 4.73, "static_dielectric_constant": 29.1, "mean_born_charges_e": {"Ba": 2.93, "O": -2.51, "Ti": 4.92}}, "run_times": ["r²SCAN+rVV10 relaxation, perturbation theory with a field and Allen–Feldman sums in our DFT code, 6 runs (99 to 101 atoms): 498 to 633 s each on 16 vCPUs (AMD EPYC)."]}